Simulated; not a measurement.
{"formula": "Hf3SnO8", "space_group": "P2", "property": "large polarons", "method": {"name": "r²SCAN, by Fröhlich's model and Feynman's solution of it, from the band masses, the Born charges and the vibrations at Γ", "program": "dft", "known_error": "In our tests on six simple semiconductors and halides, the electrons' coupling lay within 20% of the value that follows from measurements in five (listed by Devreese, arXiv:cond-mat/0004497) and was half of it in CuCl (whose measured phonon we took from memory), and holes, edges of d or f bands and compounds of Pb, Bi or Po weren't tested."}, "notes": ["Spin–orbit coupling is left out. Where an edge is made of the levels of Hf or Sn, other than s levels, it can change that carrier's mass severalfold, and the other values change with the mass.", "Masses are in electron masses, at the polar phonons' energy from each band edge, and α is the Fröhlich coupling. The model leaves out short-range forces, which can trap a carrier whatever its α.", "Here k is in the reciprocal vectors of the cell that is given.", "The remaining notes are on the crystal's structure and ground state.", "The gap in r²SCAN is typically 20 to 30% too narrow, by our tests."], "values": {"electron_frohlich_coupling": 2.59, "electron_polaron_binding_meV": 205, "electron_polaron_mass_m_e": 2.0, "hole_frohlich_coupling": null, "hole_polaron_binding_meV": null, "hole_polaron_mass_m_e": null, "mean_longitudinal_polar_phonon_meV": 77}, "structure": {"cell": {"a": 4.882, "b": 5.728, "c": 5.217, "beta": 90.51}, "sites": [["Hf", "1a", 0, 0, 0], ["Hf", "1b", 0, 0.6424, 0.5], ["Hf", "1c", 0.5, 0.4998, 0], ["Sn", "1d", 0.5, 0.1474, 0.5], ["O", "2e", 0.2208, 0.7115, 0.83], ["O", "2e", 0.231, 0.9239, 0.329], ["O", "2e", 0.2729, 0.4225, 0.3251], ["O", "2e", 0.2752, 0.2105, 0.8249]], "relaxed_in": "r²SCAN", "starting_structure": "a calculated one from the Materials Project"}, "ground_state": {"method": "r²SCAN", "program": "dft", "energy_above_hull_meV_per_atom": 34, "magnetic_order": "none"}, "notes_on_the_results": {"notes": ["ε∞ is 4.32 and ε₀ is 18.6, and 1/ε∞ − 1/ε₀, as a mean over directions, is 0.178. The longitudinal polar modes that screen most lie between 41 and 92 meV.", "Electrons, at the zone-boundary point k = (0, 0, 0.5): the conductivity mass is 1.2, and α uses ⟨√m⟩² = 1.2. Summed over the polar modes, α is 2.59, and with a mean phonon of 77 meV the length √(ħ/2mω) is 6.6 Å. The polaron is bound by 205 meV, and its mass is 2.0.", "Holes, at Γ: the conductivity mass is 4.3, and α uses ⟨√m⟩² = 4.5. Summed over the polar modes, α is 5.09, and with a mean phonon of 77 meV the length √(ħ/2mω) is 3.3 Å. The polaron is bound by 420 meV, and its mass is 24. With the band's anisotropy, the coupling adds to the polaron's mass, to first order, as α = 6.24 would in a round band. By direction and band, the masses run from about 2.2 to 31 or more, so one mass stands for them only roughly. The polaron's mass is unsure, since at so strong a coupling it rises steeply with any error in α, and the carrier may trap itself. Many carriers would lie further from the edge than the band was followed, so the conductivity mass and the polaron's mass are rough. None of these numbers for the holes counts as a value, since in some directions their band turns back short of the energy at which its mass is fitted, so that the fitted masses jump from one direction to the next, and since in r²SCAN another valley at a point near k = (0.3, 0, −0.07), or a flat stretch of the band, lies within 0.05 eV of their edge, and the model leaves that out.", "Each band within 0.12 eV of an edge is calculated out to 0.4 Å⁻¹ from it, and interpolated smoothly between the calculated directions. The conductivity mass is from the carriers' mean squared speed in those bands, by Boltzmann's weights. Their kT is set to two fifths of the phonons' energy, so that a parabolic band's current would be carried at that energy.", "For the coupling and the range of masses, a band is taken as a parabola in each direction, which understates α and the polaron's mass where it flattens further out. Where it doesn't reach the phonons' energy, the parabola is fitted where it comes nearest to that, and is rough. In the coupling, a split-off band counts by its Boltzmann factor at 300 K, or is left out if it's over 0.04 eV away and flat in some direction. A polaron's mass is the conductivity mass times the factor that Feynman's whole solution gives for the ellipsoid that best fits its band."]}, "run_times": {"this_property": ["r²SCAN DFPT Γ-point phonons, permittivity and Born charges with their ground state (12 atoms, 72 k-points, further k-points of its own for the field's response): 28 s on 16 vCPUs (AMD EPYC).", "r²SCAN single point with band energies, 4 runs (12 atoms, 72 k-points): from 9 s (bands at 10 k-points) to 27 s (bands at 105 k-points) on 4 vCPUs (AMD EPYC), summing to 73 s.", "Together these used 12 vCPU-minutes."]}}